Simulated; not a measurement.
{"series": "A free film of non-polar orthorhombic (Pbcn) ZrO2 with (101) faces, at its crystal's own lattice, bare", "what_changes": "the thickness", "about": "These values are gathered from the members' own records, and the series may have further members that aren't given here. A pair of members is compared in the methods that have both. The methods disagree on it if two put it in opposite orders, each by more than any stated margin, and it's otherwise too close to tell if one is within that margin. Signs are counted likewise. A percentage is null where the mean size is within the margin. Agreement between methods doesn't show that they're right.", "quantities": [{"quantity": "the mean surface energy of its two faces, in J/m²", "methods_and_checks": ["Single points, in VASP unless another code is named, on r²SCAN+rVV10 structures that the learned potential PET-MAD searched, at 0 K with static nuclei. One-shot HSE06 is HSE06's energy and levels on r²SCAN+rVV10's orbitals, without self-consistency. r²SCAN+rVV10's bare surface energies, as means over Wulff shapes, against 17 measured on oxides, nearly all by calorimetry on powders: 28% off on average (our mark is 25%), and 7 are too large in size; the changes between them are 79% off (mark 50%), and 37 of 49 go the right way. This missed our marks. The measurements disagree too: monoclinic ZrO2 has 3.45 J/m² by its heat of solution (Radha et al., 2009), and 1.93 by that of adsorbing water (Drazin and Castro, 2015). r²SCAN+rVV10's shifts of the outer atoms, against 18 from diffraction on TiO2, Al2O3, MgO and ZnO: 64% off on average (our mark is 40%), and 12 are too large in size; 16 of 18 have the right sign. This missed our marks. A search with twice the effort, from another seed, found a lower form, by over 0.02 J/m², in 0 of 40 bare films that keep their phase. The largest gain was 0.00 J/m², or 0% of their mean surface energy. The records give the forms so found, but a film with no such start may have missed as much."], "members": [{"member": "3 layers", "note": "It has left its phase, as it was cut. ZrO2's free Pbcn crystal isn't quite a minimum in r²SCAN+rVV10. "}, {"member": "5 layers", "note": "A film that we count as having left this phase is 0.09 J/m² lower in r²SCAN+rVV10. ZrO2's free Pbcn crystal isn't quite a minimum in r²SCAN+rVV10. ", "r²SCAN+rVV10": 1.774, "r²SCAN": 1.578, "PBEsol": 1.459, "LDA": 1.657, "one-shot HSE06": 1.519, "HSE06": 1.513}, {"member": "7 layers", "note": "ZrO2's free Pbcn crystal isn't quite a minimum in r²SCAN+rVV10. ", "r²SCAN+rVV10": 1.717, "r²SCAN": 1.52, "PBEsol": 1.403, "LDA": 1.599, "one-shot HSE06": 1.47, "HSE06": 1.464}, {"member": "8 layers", "note": "It has left its phase, as it was cut. ZrO2's free Pbcn crystal isn't quite a minimum in r²SCAN+rVV10. A further search with PET-MAD did find a form that passes our marks. We set that aside, since its surface energy is well above like films'."}, {"member": "12 layers", "note": "It has left its phase, as it was cut. ZrO2's free Pbcn crystal isn't quite a minimum in r²SCAN+rVV10. A further search with PET-MAD did find a form that passes our marks. We set that aside, since its surface energy is well above like films'."}], "agreement": {"margin": 0.02, "all methods": {"on_each_member's_sign": {"agree": 2, "disagree": 0}, "on_each_pair's_order": {"agree": 1, "disagree": 0}}, "r²SCAN against r²SCAN+rVV10": {"on_each_member's_sign": {"agree": 2, "disagree": 0}, "on_each_pair's_order": {"agree": 1, "disagree": 0}, "mean_difference": -0.197, "mean_absolute_difference_as_percent_of_the_mean_size": 11.3, "mean_absolute_difference_in_changes_between_members_as_percent_of_their_mean_size": 1.8}, "PBEsol against r²SCAN+rVV10": {"on_each_member's_sign": {"agree": 2, "disagree": 0}, "on_each_pair's_order": {"agree": 1, "disagree": 0}, "mean_difference": -0.315, "mean_absolute_difference_as_percent_of_the_mean_size": 18.0, "mean_absolute_difference_in_changes_between_members_as_percent_of_their_mean_size": 1.8}, "LDA against r²SCAN+rVV10": {"on_each_member's_sign": {"agree": 2, "disagree": 0}, "on_each_pair's_order": {"agree": 1, "disagree": 0}, "mean_difference": -0.118, "mean_absolute_difference_as_percent_of_the_mean_size": 6.7, "mean_absolute_difference_in_changes_between_members_as_percent_of_their_mean_size": 1.8}, "one-shot HSE06 against r²SCAN+rVV10": {"on_each_member's_sign": {"agree": 2, "disagree": 0}, "on_each_pair's_order": {"agree": 1, "disagree": 0}, "mean_difference": -0.251, "mean_absolute_difference_as_percent_of_the_mean_size": 14.4, "mean_absolute_difference_in_changes_between_members_as_percent_of_their_mean_size": 14.0}, "HSE06 against r²SCAN+rVV10": {"on_each_member's_sign": {"agree": 2, "disagree": 0}, "on_each_pair's_order": {"agree": 1, "disagree": 0}, "mean_difference": -0.257, "mean_absolute_difference_as_percent_of_the_mean_size": 14.7, "mean_absolute_difference_in_changes_between_members_as_percent_of_their_mean_size": 14.0}}}, {"quantity": "the film's energy over the compound's usual crystal, in meV per cation", "methods_and_checks": ["Single points, in VASP unless another code is named, on r²SCAN+rVV10 structures that the learned potential PET-MAD searched, at 0 K with static nuclei. One-shot HSE06 is HSE06's energy and levels on r²SCAN+rVV10's orbitals, without self-consistency. r²SCAN+rVV10's bare surface energies, as means over Wulff shapes, against 17 measured on oxides, nearly all by calorimetry on powders: 28% off on average (our mark is 25%), and 7 are too large in size; the changes between them are 79% off (mark 50%), and 37 of 49 go the right way. This missed our marks. The measurements disagree too: monoclinic ZrO2 has 3.45 J/m² by its heat of solution (Radha et al., 2009), and 1.93 by that of adsorbing water (Drazin and Castro, 2015). r²SCAN+rVV10's shifts of the outer atoms, against 18 from diffraction on TiO2, Al2O3, MgO and ZnO: 64% off on average (our mark is 40%), and 12 are too large in size; 16 of 18 have the right sign. This missed our marks. A search with twice the effort, from another seed, found a lower form, by over 0.02 J/m², in 0 of 40 bare films that keep their phase. The largest gain was 0.00 J/m², or 0% of their mean surface energy. The records give the forms so found, but a film with no such start may have missed as much."], "members": [{"member": "3 layers", "note": "It has left its phase, as it was cut. ZrO2's free Pbcn crystal isn't quite a minimum in r²SCAN+rVV10. ", "r²SCAN+rVV10": 1355.2, "r²SCAN": 1168.9, "PBEsol": 1121.1, "LDA": 1349.9, "one-shot HSE06": 1065.3, "HSE06": 1066.1}, {"member": "5 layers", "note": "A film that we count as having left this phase is 0.09 J/m² lower in r²SCAN+rVV10. ZrO2's free Pbcn crystal isn't quite a minimum in r²SCAN+rVV10. ", "r²SCAN+rVV10": 1040.5, "r²SCAN": 924.5, "PBEsol": 897.9, "LDA": 1037.1, "one-shot HSE06": 877.3, "HSE06": 878.1}, {"member": "7 layers", "note": "ZrO2's free Pbcn crystal isn't quite a minimum in r²SCAN+rVV10. ", "r²SCAN+rVV10": 763.2, "r²SCAN": 675.6, "PBEsol": 666.8, "LDA": 776.3, "one-shot HSE06": 639.9, "HSE06": 641.4}, {"member": "8 layers", "note": "It has left its phase, as it was cut. ZrO2's free Pbcn crystal isn't quite a minimum in r²SCAN+rVV10. A further search with PET-MAD did find a form that passes our marks. We set that aside, since its surface energy is well above like films'.", "r²SCAN+rVV10": 550.2, "r²SCAN": 471.6, "PBEsol": 459.4, "LDA": 558.0, "one-shot HSE06": 454.9, "HSE06": 453.1}, {"member": "12 layers", "note": "It has left its phase, as it was cut. ZrO2's free Pbcn crystal isn't quite a minimum in r²SCAN+rVV10. A further search with PET-MAD did find a form that passes our marks. We set that aside, since its surface energy is well above like films'.", "r²SCAN+rVV10": 410.3, "r²SCAN": 351.7, "PBEsol": 348.8, "LDA": 429.6, "one-shot HSE06": 342.4}], "agreement": {"margin": 3.0, "all methods": {"on_each_member's_sign": {"agree": 5, "disagree": 0}, "on_each_pair's_order": {"agree": 10, "disagree": 0}}, "r²SCAN against r²SCAN+rVV10": {"on_each_member's_sign": {"agree": 5, "disagree": 0}, "on_each_pair's_order": {"agree": 10, "disagree": 0}, "mean_difference": -105.0, "mean_absolute_difference_as_percent_of_the_mean_size": 12.8, "mean_absolute_difference_in_changes_between_members_as_percent_of_their_mean_size": 12.3}, "PBEsol against r²SCAN+rVV10": {"on_each_member's_sign": {"agree": 5, "disagree": 0}, "on_each_pair's_order": {"agree": 10, "disagree": 0}, "mean_difference": -125.0, "mean_absolute_difference_as_percent_of_the_mean_size": 15.2, "mean_absolute_difference_in_changes_between_members_as_percent_of_their_mean_size": 16.7}, "LDA against r²SCAN+rVV10": {"on_each_member's_sign": {"agree": 5, "disagree": 0}, "on_each_pair's_order": {"agree": 10, "disagree": 0}, "mean_difference": 6.3, "mean_absolute_difference_as_percent_of_the_mean_size": 1.2, "mean_absolute_difference_in_changes_between_members_as_percent_of_their_mean_size": 2.8}, "one-shot HSE06 against r²SCAN+rVV10": {"on_each_member's_sign": {"agree": 5, "disagree": 0}, "on_each_pair's_order": {"agree": 10, "disagree": 0}, "mean_difference": -148.0, "mean_absolute_difference_as_percent_of_the_mean_size": 18.0, "mean_absolute_difference_in_changes_between_members_as_percent_of_their_mean_size": 21.5}, "HSE06 against r²SCAN+rVV10": {"on_each_member's_sign": {"agree": 4, "disagree": 0}, "on_each_pair's_order": {"agree": 6, "disagree": 0}, "mean_difference": -168.0, "mean_absolute_difference_as_percent_of_the_mean_size": 18.1, "mean_absolute_difference_in_changes_between_members_as_percent_of_their_mean_size": 22.9}}}, {"quantity": "the film's gap, in eV", "methods_and_checks": ["Single points, in VASP unless another code is named, on r²SCAN+rVV10 structures that the learned potential PET-MAD searched, at 0 K with static nuclei. One-shot HSE06 is HSE06's energy and levels on r²SCAN+rVV10's orbitals, without self-consistency. The crystals' ionisation energies in HSE06, one-shot or self-consistent, against 9 from photoemission on oxides and GaN: 7% off on average (our mark is 10%), and 3 are too large in size; the changes between them are 71% off (mark 50%), and 24 of 27 go the right way. This missed our marks. A search with twice the effort, from another seed, found a lower form, by over 0.02 J/m², in 0 of 40 bare films that keep their phase. The largest gain was 0.00 J/m², or 0% of their mean surface energy. The records give the forms so found, but a film with no such start may have missed as much. One-shot gaps are wider than self-consistent ones by 10% in TiO2, 32% in CeO2, and within 5% of them in our other compounds that had both."], "members": [{"member": "3 layers", "note": "It has left its phase, as it was cut. ZrO2's free Pbcn crystal isn't quite a minimum in r²SCAN+rVV10. ", "r²SCAN+rVV10": 4.33, "one-shot HSE06": 5.52, "HSE06": 5.41}, {"member": "5 layers", "note": "A film that we count as having left this phase is 0.09 J/m² lower in r²SCAN+rVV10. ZrO2's free Pbcn crystal isn't quite a minimum in r²SCAN+rVV10. ", "r²SCAN+rVV10": 3.65, "one-shot HSE06": 4.78, "HSE06": 4.62}, {"member": "7 layers", "note": "ZrO2's free Pbcn crystal isn't quite a minimum in r²SCAN+rVV10. ", "r²SCAN+rVV10": 3.78, "one-shot HSE06": 4.9, "HSE06": 4.73}, {"member": "8 layers", "note": "It has left its phase, as it was cut. ZrO2's free Pbcn crystal isn't quite a minimum in r²SCAN+rVV10. A further search with PET-MAD did find a form that passes our marks. We set that aside, since its surface energy is well above like films'.", "r²SCAN+rVV10": 4.34, "one-shot HSE06": 5.54, "HSE06": 5.43}, {"member": "12 layers", "note": "It has left its phase, as it was cut. ZrO2's free Pbcn crystal isn't quite a minimum in r²SCAN+rVV10. A further search with PET-MAD did find a form that passes our marks. We set that aside, since its surface energy is well above like films'.", "r²SCAN+rVV10": 4.35, "one-shot HSE06": 5.55}], "agreement": {"margin": 0.05, "all methods": {"on_each_member's_sign": {"agree": 5, "disagree": 0}, "on_each_pair's_order": {"agree": 7, "disagree": 0, "too_close_to_tell": 3}}, "one-shot HSE06 against r²SCAN+rVV10": {"on_each_member's_sign": {"agree": 5, "disagree": 0}, "on_each_pair's_order": {"agree": 7, "disagree": 0, "too_close_to_tell": 3}, "mean_difference": 1.17, "mean_absolute_difference_as_percent_of_the_mean_size": 28.6, "mean_absolute_difference_in_changes_between_members_as_percent_of_their_mean_size": 11.7}, "HSE06 against r²SCAN+rVV10": {"on_each_member's_sign": {"agree": 4, "disagree": 0}, "on_each_pair's_order": {"agree": 5, "disagree": 0, "too_close_to_tell": 1}, "mean_difference": 1.02, "mean_absolute_difference_as_percent_of_the_mean_size": 25.4, "mean_absolute_difference_in_changes_between_members_as_percent_of_their_mean_size": 20.2}}}, {"quantity": "the crystal's ionisation energy through the film's faces, as their mean, in eV", "methods_and_checks": ["Single points, in VASP unless another code is named, on r²SCAN+rVV10 structures that the learned potential PET-MAD searched, at 0 K with static nuclei. One-shot HSE06 is HSE06's energy and levels on r²SCAN+rVV10's orbitals, without self-consistency. The crystals' ionisation energies in HSE06, one-shot or self-consistent, against 9 from photoemission on oxides and GaN: 7% off on average (our mark is 10%), and 3 are too large in size; the changes between them are 71% off (mark 50%), and 24 of 27 go the right way. This missed our marks. A search with twice the effort, from another seed, found a lower form, by over 0.02 J/m², in 0 of 40 bare films that keep their phase. The largest gain was 0.00 J/m², or 0% of their mean surface energy. The records give the forms so found, but a film with no such start may have missed as much. One-shot gaps are wider than self-consistent ones by 10% in TiO2, 32% in CeO2, and within 5% of them in our other compounds that had both."], "members": [{"member": "3 layers", "note": "It has left its phase, as it was cut. ZrO2's free Pbcn crystal isn't quite a minimum in r²SCAN+rVV10. "}, {"member": "5 layers", "note": "A film that we count as having left this phase is 0.09 J/m² lower in r²SCAN+rVV10. ZrO2's free Pbcn crystal isn't quite a minimum in r²SCAN+rVV10. ", "r²SCAN+rVV10": 6.37, "one-shot HSE06": 7.11, "HSE06": 7.06}, {"member": "7 layers", "note": "ZrO2's free Pbcn crystal isn't quite a minimum in r²SCAN+rVV10. ", "r²SCAN+rVV10": 6.48, "one-shot HSE06": 7.23, "HSE06": 7.18}, {"member": "8 layers", "note": "It has left its phase, as it was cut. ZrO2's free Pbcn crystal isn't quite a minimum in r²SCAN+rVV10. A further search with PET-MAD did find a form that passes our marks. We set that aside, since its surface energy is well above like films'."}, {"member": "12 layers", "note": "It has left its phase, as it was cut. ZrO2's free Pbcn crystal isn't quite a minimum in r²SCAN+rVV10. A further search with PET-MAD did find a form that passes our marks. We set that aside, since its surface energy is well above like films'."}], "agreement": {"margin": 0.05, "all methods": {"on_each_member's_sign": {"agree": 2, "disagree": 0}, "on_each_pair's_order": {"agree": 1, "disagree": 0}}, "one-shot HSE06 against r²SCAN+rVV10": {"on_each_member's_sign": {"agree": 2, "disagree": 0}, "on_each_pair's_order": {"agree": 1, "disagree": 0}, "mean_difference": 0.745, "mean_absolute_difference_as_percent_of_the_mean_size": 11.6, "mean_absolute_difference_in_changes_between_members_as_percent_of_their_mean_size": 9.1}, "HSE06 against r²SCAN+rVV10": {"on_each_member's_sign": {"agree": 2, "disagree": 0}, "on_each_pair's_order": {"agree": 1, "disagree": 0}, "mean_difference": 0.695, "mean_absolute_difference_as_percent_of_the_mean_size": 10.8, "mean_absolute_difference_in_changes_between_members_as_percent_of_their_mean_size": 9.1}}}, {"quantity": "the mean surface stress, in N/m", "methods_and_checks": ["Single points, in VASP unless another code is named, on r²SCAN+rVV10 structures that the learned potential PET-MAD searched, at 0 K with static nuclei. One-shot HSE06 is HSE06's energy and levels on r²SCAN+rVV10's orbitals, without self-consistency. It hasn't been checked against measurements. A search with twice the effort, from another seed, found a lower form, by over 0.02 J/m², in 0 of 40 bare films that keep their phase. The largest gain was 0.00 J/m², or 0% of their mean surface energy. The records give the forms so found, but a film with no such start may have missed as much."], "members": [{"member": "3 layers", "note": "It has left its phase, as it was cut. ZrO2's free Pbcn crystal isn't quite a minimum in r²SCAN+rVV10. "}, {"member": "5 layers", "note": "A film that we count as having left this phase is 0.09 J/m² lower in r²SCAN+rVV10. ZrO2's free Pbcn crystal isn't quite a minimum in r²SCAN+rVV10. ", "r²SCAN+rVV10": 3.53}, {"member": "7 layers", "note": "ZrO2's free Pbcn crystal isn't quite a minimum in r²SCAN+rVV10. ", "r²SCAN+rVV10": 3.88}, {"member": "8 layers", "note": "It has left its phase, as it was cut. ZrO2's free Pbcn crystal isn't quite a minimum in r²SCAN+rVV10. A further search with PET-MAD did find a form that passes our marks. We set that aside, since its surface energy is well above like films'."}, {"member": "12 layers", "note": "It has left its phase, as it was cut. ZrO2's free Pbcn crystal isn't quite a minimum in r²SCAN+rVV10. A further search with PET-MAD did find a form that passes our marks. We set that aside, since its surface energy is well above like films'."}]}]}